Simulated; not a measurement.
{"series": "Ions by the loss of Me-amd from MoOₙ(Me-amd), in the gas", "what_changes": "the number of O ligands, n", "about": "These values are gathered from the members' own records, and the series may have further members that aren't given here. A pair of members is compared in the methods that have both. The methods disagree on it if two put it in opposite orders, each by more than any stated margin, and it's otherwise too close to tell if one is within that margin. Signs are counted likewise. A percentage is null where the mean size is within the margin. Agreement between methods doesn't show that they're right.", "quantities": [{"quantity": "the threshold at 0 K of dissociative attachment, with the electron on what is lost, in eV", "methods_and_checks": ["A threshold is the least energy that an electron has to bring for the parts at rest, with no barrier or resonance calculated, and a negative one means that the step gives out energy. Single points in PySCF, in a triple-zeta basis with diffuse functions (quadruple zeta for CCSD(T)), on ωB97X-D3(BJ) structures, with a shared spin–orbit shift and, unless the value is vertical, zero-point energy. A member may never have been made. Each ion has the lowest form that any start reached. Other isomers weren't searched for, and may lie lower. Thresholds of attachment aren't checked against measurements."], "members": [{"member": "e⁻ + Mo(Me-amd) → Mo + Me-amd⁻", "ωB97M-V": 1.01, "PBE0-D3(BJ)": 0.98, "r²SCAN-D4": 0.91, "B2GP-PLYP-D3(BJ)": 1.12, "CCSD(T)": 1.0}, {"member": "e⁻ + MoO(Me-amd) → MoO + Me-amd⁻", "ωB97M-V": 2.91, "PBE0-D3(BJ)": 2.91, "r²SCAN-D4": 2.82, "B2GP-PLYP-D3(BJ)": 3.06, "CCSD(T)": 2.95}, {"member": "e⁻ + MoO2(Me-amd) → MoO2 + Me-amd⁻", "ωB97M-V": 3.4, "PBE0-D3(BJ)": 3.45, "r²SCAN-D4": 3.32, "B2GP-PLYP-D3(BJ)": 3.52}], "agreement": {"margin": 0.05, "all methods": {"on_each_member's_sign": {"agree": 3, "disagree": 0}, "on_each_pair's_order": {"agree": 3, "disagree": 0}}, "PBE0-D3(BJ) against ωB97M-V": {"on_each_member's_sign": {"agree": 3, "disagree": 0}, "on_each_pair's_order": {"agree": 3, "disagree": 0}, "mean_difference": 0.00667, "mean_absolute_difference_as_percent_of_the_mean_size": 1.1, "mean_absolute_difference_in_changes_between_members_as_percent_of_their_mean_size": 3.3}, "r²SCAN-D4 against ωB97M-V": {"on_each_member's_sign": {"agree": 3, "disagree": 0}, "on_each_pair's_order": {"agree": 3, "disagree": 0}, "mean_difference": -0.09, "mean_absolute_difference_as_percent_of_the_mean_size": 3.7, "mean_absolute_difference_in_changes_between_members_as_percent_of_their_mean_size": 0.8}, "B2GP-PLYP-D3(BJ) against ωB97M-V": {"on_each_member's_sign": {"agree": 3, "disagree": 0}, "on_each_pair's_order": {"agree": 3, "disagree": 0}, "mean_difference": 0.127, "mean_absolute_difference_as_percent_of_the_mean_size": 5.2, "mean_absolute_difference_in_changes_between_members_as_percent_of_their_mean_size": 1.7}, "CCSD(T) against ωB97M-V": {"on_each_member's_sign": {"agree": 2, "disagree": 0}, "on_each_pair's_order": {"agree": 1, "disagree": 0}, "mean_difference": 0.015, "mean_absolute_difference_as_percent_of_the_mean_size": 1.3, "mean_absolute_difference_in_changes_between_members_as_percent_of_their_mean_size": 2.6}}}, {"quantity": "the threshold at 0 K of dissociative ionisation, in eV", "methods_and_checks": ["A threshold is the least energy that an electron has to bring for the parts at rest, with no barrier or resonance calculated, and a negative one means that the step gives out energy. Single points in PySCF, in a triple-zeta basis with diffuse functions (quadruple zeta for CCSD(T)), on ωB97X-D3(BJ) structures, with a shared spin–orbit shift and, unless the value is vertical, zero-point energy. A member may never have been made. Each ion has the lowest form that any start reached. Other isomers weren't searched for, and may lie lower. The check that follows covers only the members that are marked as within it. On 16 measured thresholds of dissociative ionisation (of halomethanes, three hydrides and three carbonyls), ωB97M-V is off by a mean of 0.25 eV (2.1%), which passes the limit of 3% that was set beforehand, as do its trends."], "members": [{"member": "e⁻ + Mo(Me-amd) → Mo⁺ + Me-amd + 2 e⁻", "ωB97M-V": 9.61, "PBE0-D3(BJ)": 9.75, "r²SCAN-D4": 9.96, "B2GP-PLYP-D3(BJ)": 9.87, "CCSD(T)": 9.84}, {"member": "e⁻ + MoO(Me-amd) → MoO⁺ + Me-amd + 2 e⁻", "note": "The methods disagree on the spin of MoO⁺: the doublet is lower in ωB97M-V, by up to 0.10 eV. The relaxed MoO⁺ is taken as the quartet in every method.", "ωB97M-V": 12.13, "PBE0-D3(BJ)": 12.12, "r²SCAN-D4": 12.06, "B2GP-PLYP-D3(BJ)": 12.22, "CCSD(T)": 12.11}, {"member": "e⁻ + MoO2(Me-amd) → MoO2⁺ + Me-amd + 2 e⁻", "note": "In the reference determinant of B2GP-PLYP-D3(BJ), MoO2⁺ is a mixture of spins (⟨S²⟩ is 0.91, against 0.75 for a pure doublet), which makes B2GP-PLYP-D3(BJ) less sure.", "ωB97M-V": 13.72, "PBE0-D3(BJ)": 13.71, "r²SCAN-D4": 13.54, "B2GP-PLYP-D3(BJ)": 13.89}], "agreement": {"margin": 0.05, "all methods": {"on_each_member's_sign": {"agree": 3, "disagree": 0}, "on_each_pair's_order": {"agree": 3, "disagree": 0}}, "PBE0-D3(BJ) against ωB97M-V": {"on_each_member's_sign": {"agree": 3, "disagree": 0}, "on_each_pair's_order": {"agree": 3, "disagree": 0}, "mean_difference": 0.04, "mean_absolute_difference_as_percent_of_the_mean_size": 0.5, "mean_absolute_difference_in_changes_between_members_as_percent_of_their_mean_size": 3.6}, "r²SCAN-D4 against ωB97M-V": {"on_each_member's_sign": {"agree": 3, "disagree": 0}, "on_each_pair's_order": {"agree": 3, "disagree": 0}, "mean_difference": 0.0333, "mean_absolute_difference_as_percent_of_the_mean_size": 1.7, "mean_absolute_difference_in_changes_between_members_as_percent_of_their_mean_size": 12.9}, "B2GP-PLYP-D3(BJ) against ωB97M-V": {"on_each_member's_sign": {"agree": 3, "disagree": 0}, "on_each_pair's_order": {"agree": 3, "disagree": 0}, "mean_difference": 0.173, "mean_absolute_difference_as_percent_of_the_mean_size": 1.5, "mean_absolute_difference_in_changes_between_members_as_percent_of_their_mean_size": 4.1}, "CCSD(T) against ωB97M-V": {"on_each_member's_sign": {"agree": 2, "disagree": 0}, "on_each_pair's_order": {"agree": 1, "disagree": 0}, "mean_difference": 0.105, "mean_absolute_difference_as_percent_of_the_mean_size": 1.1, "mean_absolute_difference_in_changes_between_members_as_percent_of_their_mean_size": 9.9}}}, {"quantity": "the threshold at 0 K of dissociative attachment, with the electron on what remains, in eV", "methods_and_checks": ["A threshold is the least energy that an electron has to bring for the parts at rest, with no barrier or resonance calculated, and a negative one means that the step gives out energy. Single points in PySCF, in a triple-zeta basis with diffuse functions (quadruple zeta for CCSD(T)), on ωB97X-D3(BJ) structures, with a shared spin–orbit shift and, unless the value is vertical, zero-point energy. A member may never have been made. Each ion has the lowest form that any start reached. Other isomers weren't searched for, and may lie lower. Thresholds of attachment aren't checked against measurements."], "members": [{"member": "e⁻ + Mo(Me-amd) → Mo⁻ + Me-amd", "ωB97M-V": 2.08, "PBE0-D3(BJ)": 2.21, "r²SCAN-D4": 2.16, "B2GP-PLYP-D3(BJ)": 2.33, "CCSD(T)": 2.05}, {"member": "e⁻ + MoO(Me-amd) → MoO⁻ + Me-amd", "note": "The methods disagree on the spin of MoO⁻: the sextet is lower in PBE0-D3(BJ) and r²SCAN-D4, by up to 0.23 eV. The relaxed MoO⁻ is taken as the quartet in every method.", "ωB97M-V": 3.41, "PBE0-D3(BJ)": 3.56, "r²SCAN-D4": 3.5, "B2GP-PLYP-D3(BJ)": 3.78, "CCSD(T)": 3.46}, {"member": "e⁻ + MoO2(Me-amd) → MoO2⁻ + Me-amd", "ωB97M-V": 3.0, "PBE0-D3(BJ)": 2.96, "r²SCAN-D4": 2.92, "B2GP-PLYP-D3(BJ)": 3.42}], "agreement": {"margin": 0.05, "all methods": {"on_each_member's_sign": {"agree": 3, "disagree": 0}, "on_each_pair's_order": {"agree": 3, "disagree": 0}}, "PBE0-D3(BJ) against ωB97M-V": {"on_each_member's_sign": {"agree": 3, "disagree": 0}, "on_each_pair's_order": {"agree": 3, "disagree": 0}, "mean_difference": 0.08, "mean_absolute_difference_as_percent_of_the_mean_size": 3.8, "mean_absolute_difference_in_changes_between_members_as_percent_of_their_mean_size": 14.3}, "r²SCAN-D4 against ωB97M-V": {"on_each_member's_sign": {"agree": 3, "disagree": 0}, "on_each_pair's_order": {"agree": 3, "disagree": 0}, "mean_difference": 0.03, "mean_absolute_difference_as_percent_of_the_mean_size": 2.9, "mean_absolute_difference_in_changes_between_members_as_percent_of_their_mean_size": 12.8}, "B2GP-PLYP-D3(BJ) against ωB97M-V": {"on_each_member's_sign": {"agree": 3, "disagree": 0}, "on_each_pair's_order": {"agree": 3, "disagree": 0}, "mean_difference": 0.347, "mean_absolute_difference_as_percent_of_the_mean_size": 12.2, "mean_absolute_difference_in_changes_between_members_as_percent_of_their_mean_size": 12.8}, "CCSD(T) against ωB97M-V": {"on_each_member's_sign": {"agree": 2, "disagree": 0}, "on_each_pair's_order": {"agree": 1, "disagree": 0}, "mean_difference": 0.01, "mean_absolute_difference_as_percent_of_the_mean_size": 1.5, "mean_absolute_difference_in_changes_between_members_as_percent_of_their_mean_size": 6.0}}}]}